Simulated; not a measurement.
{"title": "A matched pair for the selective deposition of Ru: Ru(tmm)(CO)₃, with MeSH as the inhibitor, on Ru(0001) and on SiOCH", "precursor": "Ru(tmm)(CO)₃ [tricarbonyl(trimethylenemethane)ruthenium]", "inhibitor": "MeSH [methanethiol]", "co-reactant": "H₂ [hydrogen]", "series": ["Selective deposition: Ru(tmm)(CO)₃ [tricarbonyl(trimethylenemethane)ruthenium], after each inhibitor, on two surfaces. The first is bare Ru(0001), and the second is methylated amorphous SiO₂ (a model of SiOCH), with 2.8 Si–CH₃ and 1.4 OH per nm²"], "method": "Plane-wave PAW DFT, on periodic slabs. Learned potentials quenched any glass and proposed the poses and paths, and r²SCAN+rVV10 refined the lowest, so it gives the structures, bond lengths and charges. The other functionals' energies are single points on those structures, with hybrids only where the slab has a gap. A lower pose or path may exist, and only a few sorts of first reaction were searched. On a layer those were up to three sorts at what is left of the surface, and one attack on the inhibitor.", "known_errors": "Such calculations failed our test of whether they predict a measured selectivity. A kinetic rule, which we fixed beforehand, turned their energies into a call of growth on one surface, on the other, or with no selectivity. It was right for 22 of 50 published cases (44%), where always saying “no selectivity” is right for 25. Of the 25 selective cases it got 6 and had 3 backwards, and it called 9 of the other 25 selective. Where all the functionals agreed it was right for 19 of 38. On 24 further cases it got 11, as does that same guess. This tests the slabs, the energies and that rule together, and says nothing of any one energy's accuracy. The simpler comparisons of rates that are given here weren't tested themselves, and neither they nor the methods' agreement should be read as a forecast of whether or where a film grows. Each surface is one small, ideal patch, which is taken to stay as it is. A rate is that of the most reactive site that was found, however scarce, so a face with few such sites can seem as reactive as one with many. Steps, grain boundaries, dirt, later reactions, the precursor's decomposition in the gas and the growth of nuclei are left out, so a ratio of first steps' rates isn't a film's selectivity. This method's transition states missed our check against measurements: r²SCAN+rVV10 put 18 of 19, mostly of small molecules on silicon and metals, lower against the gas than experiments do, and was off by 0.38 eV on average (76% of their mean size, or 3.7 decades in a rate at 250 °C), and rev-vdW-DF2 by 0.30 eV (59%). A second check judged r²SCAN+rVV10's mean errors by pass marks that we fixed beforehand. Its measurements are mostly of small molecules, and its desorptions mostly of weakly bound ones, near 200 K. The 55 free-energy barriers to desorption from metals were 22% off, mostly too high, which passes, but is no better than guessing one value for all (rev-vdW-DF2 was 30% off, mostly too low, and misses). Without Au and Ag r²SCAN+rVV10's error is 32%, which would miss. The 31 on bare oxides and graphite were 18% off, which passes (rev-vdW-DF2 was 29% off, and misses). The 20 prefactors of desorption were 1.5 decades off, mostly too high, which only just passes, but is no better than guessing one value for all. The 16 free-energy barriers to a first reaction on metals were 26% off, mostly too low, which misses (rev-vdW-DF2 was 26% off, mostly too low, and misses). The 14 free-energy barriers to a layer's decomposition on metals were 51% off, mostly too high, which misses, and is no better than guessing one value for all (rev-vdW-DF2 was 50% off, and misses). The worst was four times too high, in a perfect layer that left its fragments no free site, and 3 more layers gave no value. The 10 chances that a precursor reacts at a collision were 4.2 decades off, too high in 8, which misses, and is no better than guessing one value for all (rev-vdW-DF2 was 4.0 decades off, too high in 8, and misses). About half of those references are our estimates from the dose that saturates a face, whereas the calculation is for its best site. The 12 chances that H₂ or CH₄ reacts at a collision with a metal were 1.6 decades off, too high in 12, which passes (rev-vdW-DF2 was 1.0 decades off, too high in 10, and passes). The 43 full layers' densities were 27% off, which misses. On metals the outcome was right for 42 of 43 molecules that react on heating, and 18 of 27 that leave whole, which misses. Another 5 of its slowest cases hadn't ended. No rate was checked for a precursor of Mo, Ru or Hf, on a native oxide, or for any precursor on a layer. The SiOCH slab may not be in its lowest form. ", "definitions": "Energies are electronic ones, in eV, with no zero-point term. A binding energy, a top and a reaction energy count from the surface and the molecule apart, and are negative where they lie lower. A reaction's top is its highest saddle, or what stands in for one, and its products may lie higher still. Its barrier is that top above the whole molecule's bound state, as it's given. No barrier was searched between that state and the gas or a path's start, so the desorption barrier is taken as the binding's size. A reaction's values are those of the site where its path was followed, and its product may lie lower at another. A table of the fastest reaction's rates takes each method's own fastest at each temperature. But on a layer each reaction's way in from the gas was followed too, and gives the top where it's the harder step. A layer's loss counts from the intact layer, with any co-reactant apart. It's that of one of the better-held molecules, so a weaker one may go sooner, and the last ones later. A method that has no value for it is given r²SCAN+rVV10's in the fates. Those and the uptakes are a freshly dosed layer's, before any co-reactant. A star marks what is bound to the surface, and ·H a molecule or ligand that has taken up a hydrogen.", "rates": {"about": "Rates are by transition-state theory, from each named method's energies on r²SCAN+rVV10's structures, with a value for each temperature. The spread is the range of the methods' logarithms. rev-vdW-DF2 and optB88-vdW are close kin, so their agreement shows little. Gases are ideal, with their translation, rigid rotation, symmetry number and spin. Calculated vibrations are r²SCAN+rVV10's harmonic ones, of the whole molecule and of the surface's light atoms that it engages. A small imaginary one counts as real, and any under 50 cm⁻¹ is raised to that. Estimated vibrations come from a rule of ours, which turns a gas's rigid motions into soft vibrations and is fitted to calculated ones, so their prefactors are only typical ones. On 919 calculated states, most of them outside that fit, it misses the free energy's thermal part by 12% on average (about 13-fold in a rate at 280 °C), and by far more with bulky ligands, so it's shifted to match a like calculated state where there is one. For a bulky precursor that is bonded or reacting on an insulator's layer, that shift instead comes from fits of ours to how tightly its structure is held, made on about 4,000 calculated states. With each face left out in turn, they miss those states' thermal part by 5% on average (about threefold in a rate at 250 °C). They're less sure in the most crowded states, and at a top that is no saddle. On a conductor's layer the same fits are used, and are less sure, since they were made on insulators. They're corrected there by half of their mean miss on the clean face, for that precursor or else for others. Every site is taken to cover 0.2 nm², to match the calculated one, to ignore its neighbours and to trap each molecule that strikes it while it's empty. Desorption follows from that by detailed balance. “At once” marks a constant over kT/h, about 10¹³ s⁻¹, where this theory fails and no spread is given. A reaction's rate is how fast an unreacted site is converted for good, if that were its only reaction. A product can fall back until its by-product leaves, or until a further step uses it up, which is assumed to take a second. Only the time that a site spends unreacted is counted, so a rate can exceed that step's. A layer's group that leaves as a molecule counts as lost only once it's in the gas. An H atom that splits off an arriving molecule on a metal is assumed not to return. The rate includes the wait for a molecule, so it can't exceed the collisions, and methods that all reach that limit may still differ on the barrier. Tunnelling, other conformers and a weakly bound molecule's free gliding are left out, so the spread isn't the whole error. These are single steps on an ideal face, and not rates of growth.", "celsius": [150, 250, 350], "pressures_Pa": {"precursor": 10, "inhibitor": 100, "co-reactant": 100}}, "surfaces": {"Ru(0001)": {"is": "bare Ru(0001)", "work_function_eV": {"r²SCAN+rVV10": 5.15}}, "SiOCH": {"is": "methylated amorphous SiO₂ (a model of SiOCH), with 2.8 Si–CH₃ and 1.4 OH per nm²", "note": "This is one patch of 1.5 nm² of one glass, whose sites differ from each other and from other patches'. It has strained small rings, and hollows about 5 Å deep. Its methyls are all on top, where a real low-k film also has them inside, and often pores.", "slab's_band_edges_from_the_vacuum_eV": {"r²SCAN+rVV10": {"highest_filled": -7.73, "lowest_empty": -1.43}, "HSE06-D3(BJ)": {"highest_filled": -8.57, "lowest_empty": -1.24}}}}, "precursor_on_the_clean_surfaces": {"Ru(0001)": {"cell": "1.01 nm², 64 atoms before the gas, 3×3 k-points and 540 eV", "doubts": ["Some of these results are doubtful; see the notes after them."], "whole_molecule": {"held_by": "10 bonds between its C and the face's Ru, 3 bonds between its Ru and the face's Ru and 1 bond between its O and the face's Ru", "shortest_distances_Å": {"its C to the face's Ru": 2.0, "its Ru to the face's Ru": 2.66, "its O to the face's Ru": 2.19}, "its_most_stretched_bond": "Ru–C, by 61%", "bader_charge_of_the_bound_molecule_e": -1.39, "binding_energy_eV": {"r²SCAN+rVV10": -4.17, "rev-vdW-DF2": -3.54, "optB88-vdW": -3.2, "spread": "0.97 eV (23%)"}, "vibrations": "calculated", "desorption": {"log10_prefactor_per_second_at_250_C": 18.9, "log10_rate_constant_per_second": {"r²SCAN+rVV10": [-32.3, -22.5, -15.8], "rev-vdW-DF2": [-24.7, -16.3, -10.7], "optB88-vdW": [-20.7, -13.1, -8.0], "spread": [11.6, 9.4, 7.8]}}}, "fastest_reaction_by_r²SCAN+rVV10_at_250_C": {"equation": "Ru(tmm)(CO)₃ → C₇H₅O₃Ru* + H*, by C–H scission", "doubts": ["Its top is the highest structure on the lowest way through all that DFT's search calculated, and may be no true saddle.", "Some of these results are doubtful; see the notes after them."], "sort": "scission of one of its C–H bonds", "lengths_at_its_top_Å": {"C–H, parting": 1.57}, "bader_charge_of_the_gas's_atoms_at_its_end_e": -1.74, "barrier_eV": {"r²SCAN+rVV10": 0.26, "rev-vdW-DF2": 0.26, "optB88-vdW": 0.31, "spread": "0.05 eV (19%)"}, "top_eV": {"r²SCAN+rVV10": -3.91, "rev-vdW-DF2": -3.27, "optB88-vdW": -2.89, "spread": "1.02 eV (26%)"}, "reaction_energy_eV": {"r²SCAN+rVV10": -4.55, "rev-vdW-DF2": -3.88, "optB88-vdW": -3.49, "spread": "1.06 eV (23%)"}, "vibrations": "calculated", "log10_prefactor_per_second_at_250_C": 13.1, "notes_on_the_results": {"doubts": ["An approximate top stands in for its transition state, so its rate is rough."]}}, "log10_rate_of_the_fastest_reaction_per_site_per_second": {"r²SCAN+rVV10": [4.2, 4.2, 4.1], "rev-vdW-DF2": [4.2, 4.2, 4.1], "optB88-vdW": [4.2, 4.2, 4.1], "spread": [0.0, 0.0, 0.0]}, "other_reactions": [{"equation": "Ru(tmm)(CO)₃ → Ru(tmm)(CO)₂* + CO*", "doubts": ["Some of these results are doubtful; see the notes after them."], "r²SCAN+rVV10": {"reaction_energy_eV": -4.26}, "notes_on_the_results": {"doubts": ["At 250 °C its product mostly falls back.", "Its top has no imaginary vibration among the atoms that were moved, so it's very flat, or needs more of the face to move.", "Its reaction energy is that of a lower form of the product, to which no way was calculated."]}}], "notes_on_the_results": {"doubts": ["The bound molecule has a bond far longer than in the gas (Ru–C, by 61%), so it's only loosely called whole. Its binding, and the barriers that count from it, are those of a molecule that has already opened or partly come apart."]}}, "SiOCH": {"cell": "1.45 nm², 109 atoms before the gas, 1×1 k-points and 540 eV", "whole_molecule": {"held_by": "1 hydrogen bond between its O and the face's H", "shortest_distances_Å": {"its O to the face's H": 2.1}, "bader_charge_of_the_bound_molecule_e": 0.0, "binding_energy_eV": {"r²SCAN+rVV10": -0.62, "rev-vdW-DF2": -0.55, "optB88-vdW": -0.78, "HSE06-D3(BJ)": -0.7, "ωB97M-V": -0.64, "spread": "0.23 eV (37%)"}, "vibrations": "calculated", "desorption": {"log10_prefactor_per_second_at_250_C": 17.4, "log10_rate_constant_per_second": {"r²SCAN+rVV10": [11.4, 12.6, "at once"], "rev-vdW-DF2": [12.3, "at once", "at once"], "optB88-vdW": [9.5, 11.0, 12.0], "HSE06-D3(BJ)": [10.5, 11.8, 12.7], "ωB97M-V": [11.2, 12.4, "at once"], "spread": [2.8, null, null]}}}, "fastest_reaction_by_r²SCAN+rVV10_at_250_C": {"equation": "O–H* + Ru(tmm)(CO)₃ → O–Ru(CO)₃(tmm·H)*", "doubts": ["Some of these results are doubtful; see the notes after them."], "sort": "addition of the face's O–H to its tmm ligand and its Ru", "lengths_at_its_top_Å": {"O–H, parting": 0.99, "H–C, forming": 1.87, "Ru–O, forming": 2.7}, "bader_charge_of_the_gas's_atoms_at_its_end_e": 0.73, "barrier_eV": {"r²SCAN+rVV10": 1.07, "rev-vdW-DF2": 1.01, "optB88-vdW": 1.0, "HSE06-D3(BJ)": 1.14, "ωB97M-V": 1.27, "spread": "0.27 eV (25%)"}, "top_eV": {"r²SCAN+rVV10": 0.46, "rev-vdW-DF2": 0.47, "optB88-vdW": 0.22, "HSE06-D3(BJ)": 0.44, "ωB97M-V": 0.63, "spread": "0.41 eV (89%)"}, "reaction_energy_eV": {"r²SCAN+rVV10": -0.94, "rev-vdW-DF2": -0.77, "optB88-vdW": -1.09, "HSE06-D3(BJ)": -0.95, "ωB97M-V": -1.05, "spread": "0.32 eV (34%)"}, "vibrations": "calculated", "log10_prefactor_per_second_at_250_C": 13.0, "notes_on_the_results": {"doubts": ["By r²SCAN+rVV10 at 250 °C its product mostly falls back, so its rate rests on the assumed further step, and would be higher if that is quicker.", "Its saddle is very loose, or another motion's.", "Its reaction energy is that of a lower form of the product, to which no way was calculated."]}}, "log10_rate_of_the_fastest_reaction_per_site_per_second": {"r²SCAN+rVV10": [-6.7, -6.1, -7.2], "rev-vdW-DF2": [-6.9, -7.6, -8.6], "optB88-vdW": [-4.0, -4.6, -6.1], "HSE06-D3(BJ)": [-6.5, -6.0, -7.2], "ωB97M-V": [-8.8, -7.3, -6.6], "spread": [4.8, 3.0, 2.5]}, "other_reactions": [{"equation": "Ru(tmm)(CO)₃ → Ru(tmm)(CO)₂* + CO", "r²SCAN+rVV10": {"reaction_energy_with_the_by_product_in_the_gas_eV": 1.17}}]}}, "inhibitor_on_the_clean_surfaces": {"Ru(0001)": {"cell": "1.01 nm², 64 atoms before the gas, 3×3 k-points and 510 eV", "whole_molecule": {"held_by": "2 bonds between its S and the face's Ru", "shortest_distances_Å": {"its S to the face's Ru": 2.31}, "bader_charge_of_the_bound_molecule_e": 0.01, "binding_energy_eV": {"r²SCAN+rVV10": -1.8, "rev-vdW-DF2": -1.57, "optB88-vdW": -1.47, "spread": "0.33 eV (18%)"}, "vibrations": "calculated", "desorption": {"log10_prefactor_per_second_at_250_C": 17.2, "log10_rate_constant_per_second": {"r²SCAN+rVV10": [-3.0, 0.9, 3.5], "rev-vdW-DF2": [-0.3, 3.0, 5.3], "optB88-vdW": [0.9, 4.0, 6.1], "spread": [3.9, 3.1, 2.6]}}}, "fastest_reaction_by_r²SCAN+rVV10_at_250_C": {"equation": "MeSH → SMe* + H*, by S–H scission", "sort": "scission of its S–H bond", "lengths_at_its_top_Å": {"S–H, parting": 1.43}, "bader_charge_of_the_gas's_atoms_at_its_end_e": -0.52, "barrier_eV": {"r²SCAN+rVV10": 0.17, "rev-vdW-DF2": 0.18, "optB88-vdW": 0.22, "spread": "0.05 eV (29%)"}, "top_eV": {"r²SCAN+rVV10": -1.63, "rev-vdW-DF2": -1.39, "optB88-vdW": -1.25, "spread": "0.38 eV (23%)"}, "reaction_energy_eV": {"r²SCAN+rVV10": -3.22, "rev-vdW-DF2": -2.89, "optB88-vdW": -2.72, "spread": "0.50 eV (16%)"}, "vibrations": "calculated", "log10_prefactor_per_second_at_250_C": 12.5}, "log10_rate_of_the_fastest_reaction_per_site_per_second": {"r²SCAN+rVV10": [5.6, 5.5, 5.5], "rev-vdW-DF2": [5.6, 5.5, 5.5], "optB88-vdW": [5.6, 5.5, 5.5], "spread": [0.0, 0.0, 0.0]}, "other_reactions": [{"equation": "MeSH → CH₃S* + H*", "r²SCAN+rVV10": {"reaction_energy_eV": -3.22}}, {"equation": "MeSH → CH₃S* + H*, by C–H scission", "doubts": ["Some of these results are doubtful; see the notes after them."], "r²SCAN+rVV10": {"reaction_energy_eV": -2.11}, "notes_on_the_results": {"doubts": ["Its reaction energy is that of a lower form of the product, to which no way was calculated."]}}]}, "SiOCH": {"cell": "1.45 nm², 109 atoms before the gas, 1×1 k-points and 540 eV", "whole_molecule": {"held_by": "1 hydrogen bond between its S and the face's H", "shortest_distances_Å": {"its S to the face's H": 2.3}, "bader_charge_of_the_bound_molecule_e": 0.05, "binding_energy_eV": {"r²SCAN+rVV10": -0.55, "rev-vdW-DF2": -0.55, "optB88-vdW": -0.66, "HSE06-D3(BJ)": -0.63, "ωB97M-V": -0.54, "spread": "0.12 eV (22%)"}, "vibrations": "calculated", "desorption": {"log10_prefactor_per_second_at_250_C": 15.5, "log10_rate_constant_per_second": {"r²SCAN+rVV10": [10.3, 11.4, 12.0], "rev-vdW-DF2": [10.4, 11.4, 12.0], "optB88-vdW": [9.0, 10.3, 11.1], "HSE06-D3(BJ)": [9.4, 10.6, 11.4], "ωB97M-V": [10.4, 11.4, 12.1], "spread": [1.4, 1.1, 1.0]}}}, "fastest_reaction_by_r²SCAN+rVV10_at_250_C": {"equation": "OH* + MeSH → SMe* + H₂O", "sort": "condensation of its S–H with the face's O–H group", "lengths_at_its_top_Å": {"S–H, parting": 1.76, "Si–O, parting": 1.8, "H–O, forming": 1.12, "Si–S, forming": 2.4}, "barrier_eV": {"r²SCAN+rVV10": 1.6, "rev-vdW-DF2": 1.57, "optB88-vdW": 1.66, "HSE06-D3(BJ)": 1.66, "ωB97M-V": 1.75, "spread": "0.18 eV (11%)"}, "top_eV": {"r²SCAN+rVV10": 1.05, "rev-vdW-DF2": 1.02, "optB88-vdW": 1.0, "HSE06-D3(BJ)": 1.03, "ωB97M-V": 1.21, "spread": "0.21 eV (20%)"}, "reaction_energy_with_the_by_product_in_the_gas_eV": {"r²SCAN+rVV10": 0.44, "rev-vdW-DF2": 0.39, "optB88-vdW": 0.36, "HSE06-D3(BJ)": 0.31, "ωB97M-V": 0.42, "spread": "0.13 eV (30%)"}, "desorption_barrier_of_the_by_product_eV": {"r²SCAN+rVV10": 0.34, "rev-vdW-DF2": 0.28, "optB88-vdW": 0.34, "HSE06-D3(BJ)": 0.3, "ωB97M-V": 0.31, "spread": "0.06 eV (18%)"}, "vibrations": "calculated and estimated", "log10_prefactor_per_second_at_250_C": 11.2}, "log10_rate_of_the_fastest_reaction_per_site_per_second": {"r²SCAN+rVV10": [-10.4, -9.5, -7.8], "rev-vdW-DF2": [-11.6, -9.2, -7.6], "optB88-vdW": [-10.9, -9.0, -7.4], "HSE06-D3(BJ)": [-9.3, -9.3, -7.7], "ωB97M-V": [-11.8, -10.8, -9.1], "spread": [2.5, 1.8, 1.7]}, "other_reactions": [{"equation": "MeSH → SMe* + H*, by S–H scission, opening one of the face's Si–O bonds", "r²SCAN+rVV10": {"reaction_energy_eV": -0.29}, "notes_on_the_results": {"doubts": ["At 250 °C its product mostly falls back."]}}]}}, "inhibitor_layers": {"Ru(0001)": {"form": "a layer of CH₃S from MeSH, held by S–Ru bonds (MeSH → CH₃S* + ½ H₂)", "molecules_in_the_cell": 10, "molecules_per_nm2": 6.3, "height_Å": 4.0, "bonds_to_the_face": {"S–Ru": {"for_each_molecule": 3.0, "mean_Å": 2.44}}, "share_of_the_face_hidden_from_above": 0.89, "widest_opening_from_above_Å": 1.0, "widest_opening_with_one_missing_Å": 2.1, "energy_of_adding_the_first_eV": {"r²SCAN+rVV10": -2.59, "rev-vdW-DF2": -2.38, "optB88-vdW": -2.28, "spread": "0.31 eV (12%)"}, "loss_by_heat": {"equation": "CH₃S* → CH₃* + S*", "doubts": ["Some of these results are doubtful; see the notes after them."], "top_eV": {"r²SCAN+rVV10": 0.57, "rev-vdW-DF2": 0.61, "optB88-vdW": 0.73, "spread": "0.16 eV (28%)"}, "reaction_energy_eV": {"r²SCAN+rVV10": -0.09, "rev-vdW-DF2": -0.02, "optB88-vdW": 0.04, "spread": "0.13 eV"}, "vibrations": "calculated and estimated", "log10_rate_of_crossing_its_top_per_molecule_per_second": {"r²SCAN+rVV10": [6.4, 7.6, 8.4], "rev-vdW-DF2": [5.8, 7.1, 8.0], "optB88-vdW": [4.4, 6.0, 7.1], "spread": [2.0, 1.6, 1.3]}, "notes_on_the_results": {"doubts": ["By r²SCAN+rVV10 at 250 °C its product mostly falls back, so its rate of crossing is an upper limit on its decomposing by this path.", "In CH₃S* → CH₃* + S* nothing was followed to the gas. Its products lie where the path ended, which may be far above their lowest places. So the molecule may decompose nearly as fast as it crosses that top."]}}, "loss_by_H₂": {"equation": "CH₃S* + H₂ → MeSH + H*", "doubts": ["Some of these results are doubtful; see the notes after them."], "top_eV": {"r²SCAN+rVV10": 0.59, "rev-vdW-DF2": 0.7, "optB88-vdW": 0.87, "spread": "0.28 eV (47%)"}, "note": "In r²SCAN+rVV10 its top is crossed far faster than this, and the rate is set by the escape of what leaves.", "reaction_energy_with_the_by_product_adsorbed_eV": {"r²SCAN+rVV10": 0.28, "rev-vdW-DF2": 0.51, "optB88-vdW": 0.65, "spread": "0.37 eV (132%)"}, "reaction_energy_with_the_by_product_in_the_gas_eV": {"r²SCAN+rVV10": 1.38, "rev-vdW-DF2": 1.45, "optB88-vdW": 1.59, "spread": "0.21 eV (15%)"}, "vibrations": "calculated", "log10_rate_per_molecule_per_second": {"r²SCAN+rVV10": [-8.0, -5.0, -2.9], "rev-vdW-DF2": [-8.9, -5.6, -3.5], "optB88-vdW": [-10.6, -7.0, -4.6], "spread": [2.6, 2.0, 1.7]}, "notes_on_the_results": {"doubts": ["The layer is crowded, in that its weakest molecule gains 1.0 eV less than a lone one in r²SCAN+rVV10. Any one molecule's loss can relieve that, so a fast loss may only thin the layer."]}}}, "SiOCH": {"no_layer": "No layer was built, since by r²SCAN+rVV10 the whole molecule leaves within a second even at 100 °C, and no reaction that was found would leave a lasting product within an hour at 1 kPa and up to 400 °C."}}, "precursor_on_a_full_layer": {"Ru(0001)": {"note": "These take the layer as given, though r²SCAN+rVV10 doesn't show it to stay at 150 or 250 or 350 °C.", "cell": "1.57 nm², with 150 atoms in the slab and its layer, 2×2 k-points and a cutoff of 540 eV", "whole_molecule": {"held_by": "no bond or hydrogen bond, going by distances", "shortest_distances_Å": {"its H to an inhibitor's S": 2.71}, "height_of_its_Ru_above_the_undisturbed_layer's_highest_heavy_atom_Å": 3.4, "bader_charge_of_the_bound_molecule_e": -0.02, "binding_energy_eV": {"r²SCAN+rVV10": -0.56, "rev-vdW-DF2": -0.29, "optB88-vdW": -0.4, "spread": "0.27 eV (48%)"}, "vibrations": "estimated", "desorption": {"log10_rate_constant_per_second": {"r²SCAN+rVV10": [12.2, "at once", "at once"], "rev-vdW-DF2": ["at once", "at once", "at once"], "optB88-vdW": ["at once", "at once", "at once"]}}}, "log10_rate_of_the_fastest_reaction_per_site_per_second": {"r²SCAN+rVV10": [-14.2, -12.1], "rev-vdW-DF2": [-21.1, -17.3, -14.7], "optB88-vdW": [-18.1, -14.8, -12.6]}, "other_reactions": [{"equation": "Ru(tmm)(CO)₃ → C₇H₅O₃Ru* + H*, by C–H scission", "doubts": ["Some of these results are doubtful; see the notes after them."], "r²SCAN+rVV10": {"reaction_energy_eV": 0.77}, "notes_on_the_results": {"doubts": ["Its saddle wasn't followed down to the reactants and the products.", "The search moved inhibitors by up to 1.9 Å across the face, and the energies include that. No barrier to those moves was calculated, so the layer may block more than this shows."]}}]}}, "precursor_on_a_layer_with_one_molecule_missing": {"Ru(0001)": {"note": "These take the layer as given, though r²SCAN+rVV10 doesn't show it to stay at 150 or 250 or 350 °C.", "cell": "1.57 nm², with 145 atoms in the slab and its layer, 2×2 k-points and a cutoff of 540 eV", "whole_molecule": {"held_by": "no bond or hydrogen bond, going by distances", "shortest_distances_Å": {"its H to an inhibitor's S": 2.77}, "height_of_its_Ru_above_the_undisturbed_layer's_highest_heavy_atom_Å": 3.0, "bader_charge_of_the_bound_molecule_e": -0.02, "binding_energy_eV": {"r²SCAN+rVV10": -0.62, "rev-vdW-DF2": -0.49, "optB88-vdW": -0.68, "spread": "0.19 eV (31%)"}, "vibrations": "estimated", "desorption": {"log10_prefactor_per_second_at_250_C": 17.6, "log10_rate_constant_per_second": {"r²SCAN+rVV10": [11.5, 12.7, "at once"], "rev-vdW-DF2": ["at once", "at once", "at once"], "optB88-vdW": [10.7, 12.0, 12.9]}}}, "fastest_reaction_by_r²SCAN+rVV10_at_250_C": {"equation": "Ru(tmm)(CO)₃ → C₇H₅O₃Ru* + H*, by C–H scission, where the product has changes beyond this equation (1 more C–H bond parted)", "doubts": ["Some of these results are doubtful; see the notes after them."], "sort": "scission of one of its C–H bonds", "lengths_at_its_top_Å": {"C–H, parting": 1.55}, "barrier_eV": {"r²SCAN+rVV10": 0.73, "rev-vdW-DF2": 0.87, "optB88-vdW": 1.09, "spread": "0.36 eV (49%)"}, "reaction_energy_eV": {"r²SCAN+rVV10": -0.66, "rev-vdW-DF2": -0.22, "optB88-vdW": -0.2, "spread": "0.46 eV (70%)"}, "vibrations": "estimated", "log10_prefactor_per_second_at_250_C": 11.7, "notes_on_the_results": {"doubts": ["By r²SCAN+rVV10 at 250 °C its H could return within a second, so its rate holds only if that H is carried off.", "Its saddle wasn't followed down to the reactants and the products.", "The search moved inhibitors by up to 1.9 Å across the face, and the energies include that. No barrier to those moves was calculated, so the layer may block more than this shows.", "Other bonds changed too, or an inhibitor was pushed up, and the energies include that."]}}, "log10_rate_of_the_fastest_reaction_per_site_per_second": {"r²SCAN+rVV10": [-0.8, -1.0, -1.1], "rev-vdW-DF2": [-4.1, -3.7, -3.4], "optB88-vdW": [-4.3, -3.9, -3.5], "spread": [3.5, 2.9, 2.4]}}}, "comparison": {"about": "These are calculated steps on ideal slabs, and no forecast of whether or where a film grows, even where the methods agree. A rule that we built on such steps called 22 of 50 published cases of selective deposition rightly (44%), where always saying “no selectivity” gets 25. What follows comes from the same states as the rates above. The precursor's uptake is how often an empty site gains it for at least a second. Where the bound molecule stays that long, every collision is assumed to count, less any that a calculated saddle before that state turns back. Otherwise it's the collisions times the chance of its likeliest reaction that leaves its central atom there. It has a range where a product can fall back or carry that atom off, or where the whole molecule, if it ignored its neighbours, would fill most sites but leaves within a second, as the further step that uses that state up takes a second or no time. Where r²SCAN+rVV10 has a by-product leave within that second, its calculated exit is the further step, and gives no range. By our own criterion the inhibitor stays where a lone molecule takes the layer's form within 100 s at 100 Pa, and then can't return to the gas within a second. A form that loses an H to a metal, or an acidic one to a bare metallic nitride's N or a metal's adsorbed O (whose hop to the metal is assumed), stays instead unless it's over 0.2 eV uphill in free energy, with that H adsorbed or gone as H₂ at 0.1 Pa, and always where we lack the H's energy. The layer is then taken to be complete, unless heat removes one of its molecules, or takes one over the top of a scission on a metal (other than a β hydrogen's), within a second, which may only thin it, and the precursor then has no rate. Nor has it where a form that wouldn't last crosses such a top, or loses one of two fragments other than H, sooner than it returns to the gas. Otherwise, where no form stays the surface is taken to be clean, though a few molecules may still break there, and where only another form does, whose layer wasn't calculated, the precursor has no rate. A layer is full by our own cut-off on what a further molecule gains, and a missing molecule's site is as it was before the inhibitor came. Further bonds, cross-links and reactions of a molecule's leftover ligands are left out, and only a few sorts of loss were searched. A form that has given off a by-product is assumed not to return, though on a hydroxylated oxide it might, by taking a neighbouring OH's proton.", "the_inhibitor's_fate": {"Ru(0001)": {"r²SCAN+rVV10": ["thins or decomposes", "thins or decomposes", "thins or decomposes"], "rev-vdW-DF2": ["thins or decomposes", "thins or decomposes", "thins or decomposes"], "optB88-vdW": ["thins or decomposes", "thins or decomposes", "thins or decomposes"]}, "SiOCH": {"r²SCAN+rVV10": ["reacts too slowly to stay", "reacts too slowly to stay", "reacts too slowly to stay"], "rev-vdW-DF2": ["reacts too slowly to stay", "reacts too slowly to stay", "reacts too slowly to stay"], "optB88-vdW": ["reacts too slowly to stay", "reacts too slowly to stay", "reacts too slowly to stay"], "HSE06-D3(BJ)": ["reacts too slowly to stay", "reacts too slowly to stay", "reacts too slowly to stay"], "ωB97M-V": ["reacts too slowly to stay", "reacts too slowly to stay", "reacts too slowly to stay"]}}, "log10_of_the_precursor's_uptake_on_Ru(0001)_over_that_on_SiOCH": {"without the inhibitor": {"r²SCAN+rVV10": [11.0, 10.3, "8.9 to 11.4"], "rev-vdW-DF2": [11.2, "9.9 to 11.8", "9.0 to 12.7"], "optB88-vdW": [8.2, "7.5 to 8.8", "7.0 to 10.2"], "spread": [3.0, 3.0, 2.5]}}, "at_250_C": {"the inhibitor": "By r²SCAN+rVV10, on Ru(0001) the inhibitor thins or decomposes, and on SiOCH it reacts too slowly to stay. On Ru(0001) heat breaks up a better-held molecule of the layer in very roughly 10^-8 s (CH₃S* → CH₃* + S*, -0.1 eV), though its fragments may rejoin. What that leaves can differ from the calculated gap.", "without the inhibitor": "By r²SCAN+rVV10, on Ru(0001) the precursor binds by 4.2 eV and stays, and is assumed to be taken up at every collision, which is an upper limit, as any barrier on its way in is left out. On Ru(0001) its bound state already has a bond far longer than in the gas, and so is partly reacted. On SiOCH the precursor is taken up by reacting (O–H* + Ru(tmm)(CO)₃ → O–Ru(CO)₃(tmm·H)*), at about 10^-6 s⁻¹. On SiOCH that reaction may have an easier way than the one that is given, so the rate may be too low. Its calculated uptake is at least tenfold faster on Ru(0001) by all 3 methods."}}, "run_times": {"about": "Measured hours of all the calculations that this pair draws on, most of which other records share. A card is a GPU.", "programs": ["dft", "dft", "PET-MAD-S 1.6.0", "simple-dftd3 1.7"], "r²SCAN+rVV10": {"core_hours": 1613.88}, "rev-vdW-DF2": {"core_hours": 320.76}, "optB88-vdW": {"core_hours": 310.82}, "HSE06-D3(BJ)": {"core_hours": 4.86, "card_hours": 0.08}, "ωB97M-V": {"core_hours": 8.68, "card_hours": 0.16}, "searches, and other runs": {"core_hours": 676.45, "card_hours": 0.27}}}